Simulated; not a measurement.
{"formula": "K2AmTeO6", "space_group": "Fm-3m", "property": "Bader charges", "method": {"name": "r²SCAN, with Bader's analysis of the density", "program": "our DFT code", "known_error": "In our tests on over 100 crystals, our DFT code's and VASP's mean charges of an element differed by 0.01 e in the median, and by about 0.3 e at most, in perchlorates, where our DFT code's match a calculation with all the electrons."}, "notes": ["A Bader charge is not an oxidation state: in a salt it's usually smaller, and in an alloy it also counts how the atoms share the space.", "Our own script averages the atoms' charges, and gives any maximum of the density on a bond between two like atoms of a non-metal or metalloid to those atoms.", "The remaining notes are on the crystal's structure and ground state.", "A partly filled 5f shell has several states in r²SCAN, and a calculation can end in one that is up to 0.1 eV per atom above the lowest, with another gap and another ranking of the magnetic orders. In our tests against measurement, r²SCAN bound trivalent americium too weakly, by about 0.8 eV for each Am atom, and tetravalent by 0.4. So it can make americium divalent where it really isn't.", "r²SCAN puts the filled 5f levels of americium too high and the empty ones too low, so the real gap may be much wider than r²SCAN's, as it was by 1.5 to 2 eV in our tests of three dioxides.", "The ground state leaves out spin–orbit coupling, which may narrow its gap.", "r²SCAN can choose the wrong magnetic order, or give one to a crystal that really has none."], "caution": "The crystal's structure or ground state is in some doubt; see the notes after the results.", "values": {"mean_charges_e": {"K": 0.84, "Am": 2.43, "Te": 3.44, "O": -1.26}, "mean_basin_volumes_Å3": {"K": 16.9, "Am": 15.4, "Te": 8.5, "O": 14.0}}, "structure": {"cell": {"a": 8.279}, "sites": [["K", "8c", 0.25, 0.25, 0.25], ["Am", "4a", 0, 0, 0], ["Te", "4b", 0.5, 0.5, 0.5], ["O", "24e", 0.2666, 0, 0]], "relaxed_in": "r²SCAN", "starting_structure": "a guess, made by putting other elements into another crystal's structure, with its cell estimated from like compounds, by learned potentials and a fit to DFT's volumes"}, "ground_state": {"method": "r²SCAN", "program": "our DFT code", "energy_above_hull_meV_per_atom": null, "magnetic_order": "ferromagnetic"}, "notes_on_the_results": {"notes": ["The remaining notes are on the crystal's structure and ground state.", "The ground state's moments on americium are the spins alone, without the orbital moments that spin–orbit coupling brings. The real moments on americium, and their order, may be quite different, or they may vanish.", "An order of the f orbitals strains the crystal by up to 0.7% and shifts atoms by up to 0.02 Å, which is averaged out in the structure that is given.", "The f electrons can settle in several states here, and a plain start needn't reach the lowest. So after a first relaxation and search of the magnetic orders, our DFT code searched for it, on coarse settings and with no symmetry imposed. The r²SCAN structure and order were then found again, starting from that search's orbitals, which may have less symmetry than the structure that is given. A lower state may still exist, as in a larger cell. The crystal isn't compared with competing phases, since their orbitals weren't searched in that way. The ground state wasn't run with spin–orbit coupling, since such a run can't be started from chosen orbitals here."]}, "run_times": {"this_property": ["Our DFT code, r²SCAN single point with Bader charges (10 atoms, 8×8×8 k-mesh, spin-polarised): 68 s on 4 vCPUs (Intel Xeon)."]}}